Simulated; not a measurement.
{"formula": "KLiCu2Cl4", "space_group": "I222", "property": "effective masses", "method": {"name": "r²SCAN+rVV10 without spin–orbit coupling or phonons, as the bare bands' conductivity masses, averaged over each edge's carriers at 300 K", "program": "The DFT code and BoltzTraP2 26.3.1", "known_error": "In our tests against HSE06 with spin–orbit coupling, r²SCAN's mean masses were 8% off for the electrons of 12 semiconductors and 13% off for the holes of nine, which were mostly too light."}, "notes": ["A carrier's mass is the harmonic mean over directions.", "The distance to the next band is the least at one k-point, among the states within 0.1 eV of the edge.", "Coordinates of k are in the reciprocal axes of the conventional cell.", "The remaining notes are on the crystal's structure and ground state.", "r²SCAN binds monovalent Cu in halides too weakly against divalent Cu and the metal, by 0.3 to 0.5 eV for each Cu atom in our tests against measurement. So it makes the real CuCl, CuBr and CuI unstable, and halides with less Cu too stable.", "r²SCAN+rVV10 puts Cu's and Ag's filled d levels too high, so such a compound's gap is typically 1 to 2 eV too narrow, and can close."], "values": {"electron_mass_mₑ": 0.65, "electron_masses_by_direction_mₑ": {"along a": 0.54, "along b": 0.59, "along c": 0.93}, "electron_density_of_states_mass_mₑ": 0.65, "effective_density_of_conduction_states_at_300_K_per_cm3": 1.3e+19, "conduction_bottom_at": "Γ", "distance_to_the_next_conduction_band_eV": 1.1, "hole_mass_mₑ": 1.2, "hole_masses_by_direction_mₑ": {"along b": 0.94, "along c": 1.4, "along a": 1.5}, "hole_density_of_states_mass_mₑ": 1.2, "effective_density_of_valence_states_at_300_K_per_cm3": 3.3e+19, "valence_top_at": "zone-boundary point k = (0, 0, 1)", "distance_to_the_next_valence_band_eV": 1.03}, "structure": {"cell": {"a": 6.387, "b": 7.233, "c": 7.816}, "sites": [["K", "2a", 0, 0, 0], ["Li", "2c", 0, 0, 0.5], ["Cu", "4j", 0, 0.5, 0.1632], ["Cl", "8k", 0.2298, 0.1762, 0.3261]], "relaxed_in": "r²SCAN+rVV10", "starting_structure": "a calculated one from the Alexandria database"}, "ground_state": {"method": "r²SCAN+rVV10", "program": "dft", "energy_above_hull_meV_per_atom": 32, "magnetic_order": "none"}, "run_times": {"this_property": ["r²SCAN+rVV10 single point with band energies (8 atoms, 4×4×4 k-mesh, bands at 58 k-points): 18 s on 4 vCPUs (Intel Xeon).", "r²SCAN+rVV10 single point with band energies, 4 runs (8 atoms, 4×4×4 k-mesh): from 10 s (bands at 153 k-points) to 16 s (bands at 320 k-points) on 16 vCPUs (Intel Xeon), summing to 49 s.", "BoltzTraP2, band interpolation and Boltzmann transport (8 atoms, 2 bands, 322 irreducible k-points): 3 s on 4 vCPUs (AMD EPYC).", "Together these used 14 vCPU-minutes."]}}